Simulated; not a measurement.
{"formula": "CuMg2GaSe4", "space_group": "I-42m", "property": "doping limits", "method": {"name": "r²SCAN supercells of the charged native defects, at one k-point, corrected for their size, and set against HSE06's band edges", "program": "VASP 6.6.1, with our DFT code for the band edges and the permittivity, and pydefect 0.10.1 for the correction", "known_error": "Where two crystals' limits differed by 0.75 eV or more, the one with the lower value had reached the higher measured carrier density in 26 of 26 p-type pairs, mostly against three oxides, and 36 of 47 n-type ones, and in wide gaps the limits can be too hopeful by 0.7 eV or more."}, "notes": ["The limits are from vacancies of Cu, Mg, Ga and Se; interstitial Cu, Mg, Ga and Se; the antisites Se on Cu, Se on Mg, Se on Ga, Cu on Se, Mg on Se, Mg on Cu, Ga on Se, Ga on Cu, Ga on Mg, Cu on Mg, Cu on Ga and Mg on Ga. Net charges are in brackets, with any spin. With its electrons paired, each is taken at its usual charges, or, if it has none, at growing charges of both signs, up to one that is too great for it, and beyond 4 only as far as its ions' full charges lead. Unpaired electrons are tried where one of those states has a level for them. A listed state needn't be the defect's stable one anywhere in the gap, and at a high charge may include carriers that the host traps beside it. The supercell has 48 atoms, and its images lie 10.8 Å apart. There, at one mean-value k-point, away from Γ, VASP relaxed 88 defect structures with PBEsol, and then, with r²SCAN, each defect's best at each charge that it held. A relaxation stops, often at its first step in the second functional, once it is predicted to gain under 4 meV more in the first or 8 meV in the second, and that gain is counted. One that runs out of steps may have up to 50 meV left. The size correction (after Kumagai and Oba) uses a static permittivity of 8.4 to 8.6 by axis.", "A limit is the Fermi level at which the first of these native defects costs nothing, and says nothing of whether a dopant dissolves or is shallow.", "The remaining notes are on the crystal's structure and ground state.", "r²SCAN puts Cu's and Ag's filled d levels too high, so such a compound's gap is typically 0.6 to 1.1 eV too narrow, and can close."], "structure": {"cell": {"a": 5.779, "c": 11.509}, "sites": [["Cu", "2a", 0, 0, 0], ["Mg", "4d", 0, 0.5, 0.25], ["Ga", "2b", 0, 0, 0.5], ["Se", "8i", 0.2481, 0.2481, 0.3837]], "relaxed_in": "r²SCAN", "starting_structure": "a calculated one, made by putting other elements into a structure from the Materials Project or the Crystallography Open Database and relaxing it with the learned potential PET-OMat"}, "values": {"host_band_gap_eV": 2.21, "p_type_limit_above_valence_band_eV": 0.62, "n_type_limit_below_conduction_band_eV": 0.6, "growth_for_these_limits": "the best for each doping"}, "ground_state": {"method": "r²SCAN", "program": "our DFT code", "energy_above_hull_meV_per_atom": 30, "magnetic_order": "none"}, "notes_on_the_results": {"notes": ["Aligned by the mean electrostatic potential, HSE06's valence-band top lies 0.66 eV below r²SCAN's, and its conduction-band bottom 0.13 eV above r²SCAN's, whose gap is 1.43 eV with the supercell's settings. The chemical potentials are bounded by the crystal's competing phases, calculated in our DFT code with r²SCAN at 0 K. Any lower form of its own formula is ignored. These energies put the crystal 30 meV per atom above its competing phases of other formulas, so it is taken as level with them, which narrows the chemical potentials' range or fixes them.", "p-type limit: 0.62 eV, counted from the valence-band top into the gap. With the Fermi level there, Mg on Cu (+) costs nothing. This is with chemical potentials, counted from the elements at 0 K, of −0.44 eV for Cu, −2.91 eV for Mg, −1.79 eV for Ga and −0.03 eV for Se, in equilibrium with solid MgSe from the Materials Project, solid CuGaSe₂ from the Materials Project, solid MgSe₂ from the Materials Project and solid Cu₂GaSe₃ from OQMD. The limit depends on how stable solid Cu₂GaSe₃ really is, for which only a predicted structure was used.", "In that growth, with the Fermi level at the valence-band top, the formation energies, in the order in which the donors would pin it, are −0.62 eV for Mg on Cu (+), −0.60 eV for Ga on Mg (+), −0.32 eV for Ga on Cu (2+), 0.83 eV for Se on Mg (2+), 1.02 eV for interstitial Mg (2+), 0.52 eV for interstitial Cu (+), 1.71 eV for interstitial Ga (3+), 0.77 eV for Se on Cu (+), 1.76 eV for the Se vacancy (2+), 0.91 eV for Se on Mg (+, spin 1/2), 0.94 eV for Se on Ga (+), 3.07 eV for Cu on Se (3+), 1.02 eV for Ga on Cu (+, spin 1/2), 4.28 eV for Mg on Se (4+), 2.27 eV for interstitial Ga (2+, spin 1/2), 3.92 eV for Ga on Se (3+), 4.48 eV for Mg on Se (3+, spin 1/2), 3.94 eV for Cu on Se (2+, spin 1/2), 3.96 eV for Mg on Se (2+), 4.05 eV for Ga on Se (2+, spin 1/2), 2.58 eV for interstitial Mg (+, spin 1/2), 2.86 eV for interstitial Ga (+), 3.08 eV for the Se vacancy (+, spin 1/2), 3.26 eV for Cu on Se (+), 4.51 eV for Ga on Se (+) and 5.45 eV for Mg on Se (+, spin 1/2). Where a defect costs more at a greater charge, by these energies it never takes that charge with the Fermi level in the gap. Mg on Cu (+) has 4 Se at 2.56 Å, where Cu had 4 Se at 2.46 Å.", "n-type limit: 0.60 eV, counted from the conduction-band bottom into the gap. With the Fermi level there, the Cu vacancy (−) and Cu on Mg (−) cost nothing. This is with chemical potentials, counted from the elements at 0 K, of 0.00 eV for Cu, −2.15 eV for Mg, −0.70 eV for Ga and −0.80 eV for Se, in equilibrium with elemental Cu, solid MgSe from the Materials Project and solid CuGaSe₂ from the Materials Project.", "In that growth, with the Fermi level at the conduction-band bottom, the formation energies, in the order in which the acceptors would pin it, are −0.60 eV for the Cu vacancy (−), −0.60 eV for Cu on Mg (−), −0.53 eV for Mg on Ga (−), −0.38 eV for the Mg vacancy (2−), −0.16 eV for Cu on Ga (2−), 0.29 eV for Cu on Ga (−, spin 1/2), 0.97 eV for the Ga vacancy (3−), 0.57 eV for the Mg vacancy (−, spin 1/2), 1.21 eV for the Ga vacancy (2−, spin 1/2), 1.76 eV for Se on Mg (2−), 2.22 eV for interstitial Se (2−), 3.35 eV for interstitial Se (3−, spin 1/2), 3.97 eV for the Se vacancy (3−, spin 1/2), 2.90 eV for the Se vacancy (2−), 4.47 eV for Cu on Se (3−), 1.57 eV for Ga on Mg (−), 5.12 eV for Ga on Se (3−), 3.83 eV for Cu on Se (2−, spin 1/2), 3.98 eV for Ga on Se (2−, spin 1/2), 2.40 eV for Se on Mg (−, spin 1/2), 2.40 eV for interstitial Se (−, spin 1/2), 5.40 eV for Mg on Se (2−), 2.80 eV for the Se vacancy (−, spin 1/2), 3.06 eV for Cu on Se (−), 3.47 eV for Ga on Se (−) and 5.40 eV for Mg on Se (−, spin 1/2). Where a defect costs more at a greater charge, by these energies it never takes that charge with the Fermi level in the gap. For Se on Mg (4−) and Mg on Se (4−) there is only a rough estimate from PBEsol, by which each would pin the Fermi level later. Around the Cu vacancy (−), its 4 nearest Se (at first 2.46 Å away) move about 0.05 Å inwards.", "Se on Cu (3+), Se on Cu (2+), Se on Mg (4+), Se on Mg (3+), Se on Ga (3+), Se on Ga (2+), Ga on Se (5+) and Ga on Se (4+) are left out, since each doesn't hold that charge here, and takes electrons from the valence band or from distant atoms. Whether a defect holds a charge was tested only in PBEsol or r²SCAN, so a state that is left out might be held with the Fermi level between r²SCAN's band edge and HSE06's. The p-type limit lies beyond r²SCAN's own band edge, so such a state could pin the Fermi level sooner."]}, "run_times": {"this_property": ["Our DFT code, r²SCAN single point (8 atoms, 75 k-points): 12 s on 4 vCPUs (Intel Xeon Platinum 8488C).", "Our DFT code, HSE06 single point with band energies (8 atoms, 75 k-points, bands at 2 k-points): 62 s on 16 vCPUs (AMD EPYC).", "Our DFT code, r²SCAN single point with band energies (8 atoms, 5×5×5 k-mesh, bands at 4 k-points): 7 s on 4 vCPUs (Intel Xeon 6975P-C).", "Our DFT code, r²SCAN DFPT Γ-point phonons, permittivity and Born charges with their ground state (8 atoms, 147 k-points, further k-points of its own for the field's response): 2.2 min on 4 vCPUs (Intel Xeon 6975P-C).", "pydefect, finite-size charge corrections, 140 runs: 2 to 5 s each on 4 vCPUs, summing to 5.7 min.", "Its runs, timed or not, include those on the perfect crystal, and any on an element, but not those behind its hull of competing phases."]}}